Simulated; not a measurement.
{"formula": "EuZnIO6", "space_group": "P312", "property": "relaxed structure and formation energy", "method": {"name": "r²SCAN", "program": "dft", "known_error": "On oxides and halides in our tests, it missed measured formation enthalpies by 0.07 eV per atom and volumes by 1% on average. Its competing phases and elements may have used any of our builds. Put on one zero, their energies agreed within 0.13 meV per atom in nine of ten, but about one magnetic run in fifty ended in another state."}, "notes": ["A learned potential took the relaxation's first steps, and DFT finished it. No distortion of lower symmetry was looked for, except any that an order of spins or orbitals brings, so the crystal may be unstable against one.", "The values with spin–orbit coupling rest on a further run, with no atom moved and the spins started along c. All the others leave it out.", "The hull is built from a list of measured and predicted phases of these elements, in the same method. Most of those were relaxed by a learned potential and then loosely by DFT, which in a few left the potential's cell as it was.", "Our list of phases has no other structure of this formula, so none was compared.", "r²SCAN puts Eu's filled 4f levels too high, which narrows the gap of a compound of divalent Eu or closes it, and its volume can be 5% too small. It also binds trivalent Eu too weakly, by about 0.6 eV for each Eu atom beyond its usual error, in our test against measurement.", "Beside the open 4f shell of trivalent Ce, Eu or Yb, the gap in r²SCAN usually opens at the 4f levels, and was 4 to 8 times too narrow in our tests on five oxides.", "r²SCAN can choose the wrong magnetic order, or give one to a crystal that really has none."], "caution": "Some of these results are doubtful; see the notes after them.", "values": {"formation_energy_eV_per_atom": -1.479, "energy_above_hull_meV_per_atom": 0, "cohesive_energy_eV_per_atom": 3.92, "band_gap_eV": 0.23, "gap_is_direct": false, "least_direct_gap_eV": 0.36, "density_g_per_cm3": 6.28, "volume_Å3_per_atom": 12.93, "magnetic_order": "ferromagnetic", "kind_of_order_is_decided_in_this_method": true, "net_moment_μB_per_formula_unit": 6.0, "formation_energy_with_spin_orbit_eV_per_atom": -1.476, "band_gap_with_spin_orbit_eV": 0.25, "dimensions_of_bonding": 3, "is_polar": false, "nearest_neighbours_Å": {"I–O": 1.88, "Zn–O": 2.08, "Eu–O": 2.36}, "neighbours": {"Eu": "6 O at 2.36 Å [EuO₆ octahedron, angles 88 to 97°]", "Zn": "6 O at 2.08 Å [ZnO₆ octahedron, angles 77 to 96°]", "I": "6 O at 1.88 Å [IO₆ octahedron]", "O": "1 I at 1.88 Å, 1 Zn at 2.08 Å (I–O–Zn 99°) and 1 Eu at 2.36 Å"}, "shortest_distances_of_other_pairs_Å": {"Eu–Zn": 3.9}, "lowest_mixture_of_other_formulas": [{"formula": "Eu2IO6", "space_group": "P2_12_12_1", "share_of_atoms": 0.5, "formation_energy_eV_per_atom": -2.028, "structure_is_by_analogy": true}, {"formula": "Zn(IO3)2", "space_group": "P2_1", "share_of_atoms": 0.25, "formation_energy_eV_per_atom": -0.626, "structure_is_from": "the Materials Project"}, {"formula": "ZnO", "space_group": "P6_3mc", "share_of_atoms": 0.167, "formation_energy_eV_per_atom": -1.636, "structure_is_from": "the Materials Project"}, {"formula": "O2", "space_group": "C2/m", "share_of_atoms": 0.083, "formation_energy_eV_per_atom": -0.028, "structure_is_from": "the Materials Project"}], "energy_above_that_mixture_meV_per_atom": -33}, "structure": {"cell": {"a": 5.205, "c": 4.961}, "sites": [["Eu", "1a", 0, 0, 0], ["Zn", "1d", "1/3", "2/3", 0.5], ["I", "1f", "2/3", "1/3", 0.5], ["O", "6l", 0.377, 0.0291, 0.716]], "relaxed_in": "r²SCAN", "before_relaxation": {"source": "a guess, made by putting other elements into another crystal's structure, and relaxing or resizing it with learned potentials", "space_group": "P312", "cell": {"a": 5.199, "c": 4.967}, "sites": [["Eu", "1a", 0, 0, 0], ["Zn", "1d", "1/3", "2/3", 0.5], ["I", "1f", "2/3", "1/3", 0.5], ["O", "6l", 0.3771, 0.0296, 0.7151]]}}, "notes_on_the_results": {"notes": ["Through its 6 O, Eu shares corners with 6 Zn and 6 I. Through its 6 O, Zn shares edges with 3 I, and corners with 6 Eu. Through its 6 O, I shares edges with 3 Zn, and corners with 6 Eu.", "The formation energy is relative to distorted bcc Eu (antiferromagnetic in r²SCAN), hcp Zn, solid I₂ and O₂ molecules.", "The relaxed crystal is itself among the listed phases, one built by analogy with a form of BaNiIO₆.", "Its Eu has a moment of about 6 μB, which marks it as trivalent, or nearly so. The real trivalent ion has no moment in its ground state, since its orbital moment, which is left out here, cancels its spin. r²SCAN also puts its one empty majority-spin 4f level at or just above the Fermi level, which closes any real gap or makes it far too narrow.", "A distortion to a lower symmetry strains the crystal by up to 0.6% and shifts atoms by up to 0.01 Å, which is averaged out in the structure that is given.", "The band gap is indirect, from a point near k = (0.37, 0.25, 0.22) to a point near k = (0.39, −0.2, 0.24). Both edges of the gap belong to the majority spin. The least direct gap within one spin lies at a point near k = (0.39, 0.22, 0.04). Here k is in the reciprocal axes of the conventional cell.", "Spin–orbit coupling changes the gap by at most a third, and on average narrows the direct gaps by under a third of the least one, so the bands are taken not to be inverted by it."]}, "run_times": {"relaxation_and_ground_state": ["The learned potential PET-OMat, first guess at the structure, which DFT may not use (9 atoms): 8 s on 4 vCPUs (Intel Xeon).", "r²SCAN single point, 6 runs (spin-polarised): from 20 s (9 atoms, 5×5×5 k-mesh, light settings) to 32 s (18 atoms, 108 k-points, light settings) on 4 vCPUs (AMD EPYC), summing to 2.8 min.", "r²SCAN single point (9 atoms, 10×10×10 k-mesh, spin-polarised): 42 s on 16 vCPUs (AMD EPYC).", "r²SCAN relaxation (9 atoms, 392 k-points, spin-polarised, 5 steps): 80 s on 16 vCPUs (AMD EPYC).", "r²SCAN single point, 10 runs (spin-polarised): from 12 s (18 atoms, 96 k-points, light settings) to 28 s (18 atoms, 192 k-points) on 16 vCPUs, summing to 3.0 min.", "r²SCAN single point, 5 runs (9 atoms, spin-polarised, light settings): from 18 s (5×5×5 k-mesh) to 36 s (144 k-points) on 4 vCPUs, summing to 1.9 min.", "r²SCAN relaxation, 4 runs (spin-polarised): from 14 s (9 atoms, 320 k-points, 2 steps) to 46 s (18 atoms, 90 k-points, 6 steps) on 16 vCPUs, summing to 1.8 min.", "r²SCAN single point with band energies, 2 runs (9 atoms, 320 k-points, spin-polarised): 22 s (bands at 33 k-points) and 30 s (bands at 309 k-points) on 16 vCPUs.", "r²SCAN single point with band energies (9 atoms, 5×5×5 k-mesh, bands at 20 k-points, spin-polarised): 28 s on 4 vCPUs (Intel Xeon).", "r²SCAN+SOC single point with band energies, 2 runs (9 atoms, 5×5×5 k-mesh): 19 s (bands at 20 k-points) and 23 s (with a search for the band edges over many further k-points) on 16 vCPUs (AMD EPYC).", "Together these used 2.6 vCPU-hours."]}}